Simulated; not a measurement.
{"series": "On ZnF₂(110), Al(CH₃)₃ hands one CH₃ after another to one Zn atom", "what_changes": "the number that the atom has already", "about": "These values are gathered from the members' own records, and the series may have further members that aren't given here. A pair of members is compared in the methods that have both. The methods disagree on it if two put it in opposite orders, each by more than any stated margin, and it's otherwise too close to tell if one is within that margin. Signs are counted likewise. A percentage is null where the mean size is within the margin. Agreement between methods doesn't show that they're right.", "quantities": [{"quantity": "the adsorption energy, in eV", "methods_and_checks": ["A model of a step in thermal atomic layer etching. Materials and reagents are varied systematically, so this pair needn't be a known or workable etch. A star marks what is bound to the surface. Each gas is the one written molecule, though some would condense or form dimers, as those of Al and Ga do strongly. Plane-wave PAW DFT on slabs in the DFT code, with no zero-point terms. A learned potential proposed the structures, r²SCAN+rVV10 converged them, and any other method is a single point on those. This sort missed our check against the temperatures at which chlorosilanes begin to exchange Cl for F on fluoride powders, which tests only an order. Over 14 cases, the path's highest point over the free reagent in r²SCAN+rVV10 put 16 of 22 like pairs (73%) in the measured order, where the mark was 75% and chance gives 50%. No other reagent or sort of surface was tested. Si(CH₃)₄, which doesn't react, lay above SiCl₄ on 5 of the 5 fluorides that have both values, where the mark was 5 of 6. No single step's measured barrier was found. RPBE has no dispersion term, so can put a state that dispersion binds, as it does a large adsorbed molecule, far too high. The methods' agreement is therefore also counted without it. A search with twice the effort and another seed led DFT to a highest saddle or a product over 0.1 eV lower in 8 of 28 repeated cases (by up to 1.19 eV), and to another sort of outcome in 3. On bare oxides alone, it found a lower one in 4 of 7. "], "members": [{"member": "0", "note": "F* + Al(CH₃)₃ → CH₃* + AlF(CH₃)₂. The gas is bound as an adduct, by its Al to the surface's F. Its own record lists a doubt.", "r²SCAN+rVV10": -1.81, "HSE06-D3(BJ)": -1.57, "rev-vdW-DF2": -1.38, "RPBE": -0.08, "ωB97M-V": -1.68}, {"member": "1", "note": "F* + Al(CH₃)₃ → CH₃* + AlF(CH₃)₂. The gas is bound as an adduct, by its Al to the surface's F. Its own record lists a doubt.", "r²SCAN+rVV10": -1.97, "HSE06-D3(BJ)": -1.77, "rev-vdW-DF2": -1.57, "RPBE": -0.37, "ωB97M-V": -1.85}], "agreement": {"margin": 0.03, "all methods but RPBE": {"on_each_member's_sign": {"agree": 2, "disagree": 0}, "on_each_pair's_order": {"agree": 1, "disagree": 0}}, "all methods": {"on_each_member's_sign": {"agree": 2, "disagree": 0}, "on_each_pair's_order": {"agree": 1, "disagree": 0}}, "HSE06-D3(BJ) against r²SCAN+rVV10": {"on_each_member's_sign": {"agree": 2, "disagree": 0}, "on_each_pair's_order": {"agree": 1, "disagree": 0}, "mean_difference": 0.22, "mean_absolute_difference_as_percent_of_the_mean_size": 11.6, "mean_absolute_difference_in_changes_between_members_as_percent_of_their_mean_size": 25.0}, "rev-vdW-DF2 against r²SCAN+rVV10": {"on_each_member's_sign": {"agree": 2, "disagree": 0}, "on_each_pair's_order": {"agree": 1, "disagree": 0}, "mean_difference": 0.415, "mean_absolute_difference_as_percent_of_the_mean_size": 22.0, "mean_absolute_difference_in_changes_between_members_as_percent_of_their_mean_size": 18.8}, "ωB97M-V against r²SCAN+rVV10": {"on_each_member's_sign": {"agree": 2, "disagree": 0}, "on_each_pair's_order": {"agree": 1, "disagree": 0}, "mean_difference": 0.125, "mean_absolute_difference_as_percent_of_the_mean_size": 6.6, "mean_absolute_difference_in_changes_between_members_as_percent_of_their_mean_size": 6.3}, "RPBE against r²SCAN+rVV10": {"on_each_member's_sign": {"agree": 2, "disagree": 0}, "on_each_pair's_order": {"agree": 1, "disagree": 0}, "mean_difference": 1.67, "mean_absolute_difference_as_percent_of_the_mean_size": 88.1, "mean_absolute_difference_in_changes_between_members_as_percent_of_their_mean_size": 81.2}}}, {"quantity": "the reaction energy, in eV", "methods_and_checks": ["A model of a step in thermal atomic layer etching. Materials and reagents are varied systematically, so this pair needn't be a known or workable etch. A star marks what is bound to the surface. Each gas is the one written molecule, though some would condense or form dimers, as those of Al and Ga do strongly. Plane-wave PAW DFT on slabs in the DFT code, with no zero-point terms. A learned potential proposed the structures, r²SCAN+rVV10 converged them, and any other method is a single point on those. This sort missed our check against the temperatures at which chlorosilanes begin to exchange Cl for F on fluoride powders, which tests only an order. Over 14 cases, the path's highest point over the free reagent in r²SCAN+rVV10 put 16 of 22 like pairs (73%) in the measured order, where the mark was 75% and chance gives 50%. No other reagent or sort of surface was tested. Si(CH₃)₄, which doesn't react, lay above SiCl₄ on 5 of the 5 fluorides that have both values, where the mark was 5 of 6. No single step's measured barrier was found. RPBE has no dispersion term, so can put a state that dispersion binds, as it does a large adsorbed molecule, far too high. The methods' agreement is therefore also counted without it. A search with twice the effort and another seed led DFT to a highest saddle or a product over 0.1 eV lower in 8 of 28 repeated cases (by up to 1.19 eV), and to another sort of outcome in 3. On bare oxides alone, it found a lower one in 4 of 7. "], "members": [{"member": "0", "note": "F* + Al(CH₃)₃ → CH₃* + AlF(CH₃)₂. The surface after is in the lowest form that was found with the ligand on that atom, and not the path's own. In that form the metal atom has moved by 1.6 Å, and the value includes that. Its own record lists a doubt.", "r²SCAN+rVV10": 0.03, "rev-vdW-DF2": -0.37, "RPBE": -0.65, "HSE06-D3(BJ)": -0.12, "ωB97M-V": -0.01}, {"member": "1", "note": "F* + Al(CH₃)₃ → CH₃* + AlF(CH₃)₂. The surface after is in the lowest form that was found with the ligand on that atom, and not the path's own. In that form, a ligand is mainly bonded to a neighbouring Zn atom. Its own record lists a doubt.", "r²SCAN+rVV10": -0.39, "rev-vdW-DF2": -0.54, "RPBE": -0.4, "HSE06-D3(BJ)": -0.39, "ωB97M-V": -0.35}], "agreement": {"margin": 0.03, "all methods but RPBE": {"on_each_member's_sign": {"agree": 1, "disagree": 0, "too_close_to_tell": 1}, "on_each_pair's_order": {"agree": 1, "disagree": 0}}, "all methods": {"on_each_member's_sign": {"agree": 1, "disagree": 0, "too_close_to_tell": 1}, "on_each_pair's_order": {"agree": 0, "disagree": 1}}, "rev-vdW-DF2 against r²SCAN+rVV10": {"on_each_member's_sign": {"agree": 1, "disagree": 0, "too_close_to_tell": 1}, "on_each_pair's_order": {"agree": 1, "disagree": 0}, "mean_difference": -0.275, "mean_absolute_difference_as_percent_of_the_mean_size": 131.0, "mean_absolute_difference_in_changes_between_members_as_percent_of_their_mean_size": 59.5}, "HSE06-D3(BJ) against r²SCAN+rVV10": {"on_each_member's_sign": {"agree": 1, "disagree": 0, "too_close_to_tell": 1}, "on_each_pair's_order": {"agree": 1, "disagree": 0}, "mean_difference": -0.075, "mean_absolute_difference_as_percent_of_the_mean_size": 35.7, "mean_absolute_difference_in_changes_between_members_as_percent_of_their_mean_size": 35.7}, "ωB97M-V against r²SCAN+rVV10": {"on_each_member's_sign": {"agree": 1, "disagree": 0, "too_close_to_tell": 1}, "on_each_pair's_order": {"agree": 1, "disagree": 0}, "mean_difference": 0.0, "mean_absolute_difference_as_percent_of_the_mean_size": 19.0, "mean_absolute_difference_in_changes_between_members_as_percent_of_their_mean_size": 19.0}, "RPBE against r²SCAN+rVV10": {"on_each_member's_sign": {"agree": 1, "disagree": 0, "too_close_to_tell": 1}, "on_each_pair's_order": {"agree": 0, "disagree": 1}, "mean_difference": -0.345, "mean_absolute_difference_as_percent_of_the_mean_size": 164.3, "mean_absolute_difference_in_changes_between_members_as_percent_of_their_mean_size": 159.5}}}]}